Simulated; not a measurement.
{"material": "amorphous Hf₀.₅Si₀.₅O₁.₂₂N₀.₅₂ on 4H-SiC", "family": "amorphous insulators on GaN and silicon carbide", "design": {"channel": "4H-SiC", "host": "Si", "guest": "Hf", "share": 0.5, "nitrogen": 0.3}, "what": "one periodic stack of amorphous Hf₀.₅Si₀.₅O₁.₂₂N₀.₅₂ and 4H-SiC(0001), with two interfaces", "formula": "Hf20C120H24N24O56Si140", "method": "Quenched from the melt with the learned potential PET-MAD, and partly relaxed in r²SCAN with the channel's inner planes held. The barriers use this stack's line-up, HSE06 edges for the channel, and dielectric-dependent PBE0 edges for the vibrating glass. The channel is two mirrored halves, whose backs are capped with hydrogen and face each other across a gap.", "check_against_measurements": {"summary": "Barriers for holes were compared with 18 photoemission values from three groups, mostly of simple oxides on GaN. A change of insulator within one group's values was 0.63 eV off, against 1.03 eV for predicting no change, but among the metal oxides alone it was hardly better than predicting no change. Barriers for electrons failed the same check (1.6 eV off, no better than no change), and oxynitrides, the interface's own dipole and the other properties are unchecked.", "properties": {"barrier for holes": {"bar": "missed, with an error in a change of 0.63 eV, where 0.5 was allowed and predicting no change gives 1.03", "least_change_taken_as_resolved": "0.65 eV"}}, "failed": {"barrier for electrons": "an error in a change of 1.63 eV, against a bar of 0.50 and 1.60 for predicting no change"}}, "known_limit": "Against 12 measured cases on GaN and SiC, ten of this method's conduction edges were within about 0.8 eV, as often high as low. MgO's was about 3 eV too low, and that of an oxide of Al and Ti 1.5 eV too high. So a change in the barrier for electrons between insulators was no better than predicting none.", "caveats": ["By our own rule, a cell is partly crystallised if its cations' strongest Bragg peak is over half a perfect crystal's. Glassy ones have 0.15 to 0.4 of it, and some lie between.", "The hybrid's gaps of these glasses can miss those of real films by about 2 eV either way. Silica's is 9.9 eV against a measured 8.9 (Afanas'ev and Stesmans, 2000), and MgO's barriers on GaN are 2.3 eV for holes and 0.1 for electrons, against a measured 1.2 and 2.8 (Supardan and colleagues, 2019)."], "against_photoemission": "This very pair wasn't compared. In the check's Al₂Hf₂O₇ on 4H-SiC, the insulator's conduction edge over the channel's valence edge is 0.24 eV below one group's measured value, and the barrier for holes is 1.01 eV above one group's measured value. In the check's HfO₂ on 4H-SiC, the insulator's conduction edge over the channel's valence edge is 0.23 eV above one group's measured value, and the barrier for holes is 0.57 eV above one group's measured value. In the check's SiO₂ on 4H-SiC, the insulator's conduction edge over the channel's valence edge is 0.13 eV above one group's measured value, and the barrier for holes is 0.88 eV above one group's measured value. Nitrogen moves the valence edge, and this design may miss by another amount.", "quench_ps": 13.8, "partly_crystallised": false, "strongest_bragg_peak_of_the_cations": 0.212, "barriers_ev": {"electrons": 0.828, "holes": 1.522}, "r2scan_gap_at_one_k_point_ev": 1.939, "largest_force_left_ev_angstrom": 0.079, "structure_from_learned_potential": {"lattice_angstrom": [[9.228, 5.328, 0.0], [-9.228, 5.328, 0.0], [0.0, 0.0, 45.401]], "sites_fractional": [["Si", 0.0021, 0.506, 0.6014], ["Si", 0.1729, 0.8425, 0.6049], ["Si", 0.0028, 0.0019, 0.6028], ["Si", 0.1709, 0.3402, 0.6037], ["Si", 0.3312, 0.6695, 0.6044], ["Si", 0.3341, 0.1751, 0.6051], ["Si", 0.5015, 0.5042, 0.6072], ["Si", 0.6684, 0.8361, 0.5959], ["Si", 0.5035, 0.0068, 0.6042], ["Si", 0.6712, 0.3413, 0.605], ["Si", 0.8412, 0.6718, 0.6026], ["Si", 0.8389, 0.1705, 0.6045], ["C", 0.1691, 0.6727, 0.5896], ["C", 0.3384, 0.0076, 0.59], ["C", 0.1664, 0.1716, 0.5896], ["C", 0.3377, 0.5063, 0.5905], ["C", 0.5002, 0.836, 0.5904], ["C", 0.5037, 0.3401, 0.5909], ["C", 0.67, 0.6693, 0.5907], ["C", 0.8353, 0.0033, 0.5894], ["C", 0.6719, 0.172, 0.5914], ["C", 0.8352, 0.5033, 0.5886], ["C", 0.0046, 0.8374, 0.5892], ["C", 0.0018, 0.337, 0.5899], ["Si", 0.1669, 0.6677, 0.5481], ["Si", 0.3341, 0.0018, 0.5487], ["Si", 0.1673, 0.1677, 0.5484], ["Si", 0.334, 0.5005, 0.5488], ["Si", 0.4989, 0.8334, 0.5476], ["Si", 0.5003, 0.3343, 0.5492], ["Si", 0.6668, 0.6659, 0.5478], ["Si", 0.8342, 0.0012, 0.5472], ["Si", 0.6673, 0.1683, 0.5489], ["Si", 0.8334, 0.5001, 0.5476], ["Si", 0.0016, 0.834, 0.5481], ["Si", 0.0001, 0.3339, 0.5481], ["C", 0.1667, 0.5, 0.5344], ["C", 0.3333, 0.8333, 0.5344], ["C", 0.1667, 1.0, 0.5344], ["C", 0.3333, 0.3333, 0.5344], ["C", 0.5, 0.6667, 0.5344], ["C", 0.5, 0.1667, 0.5344], ["C", 0.6667, 0.5, 0.5344], ["C", 0.8333, 0.8333, 0.5344], ["C", 0.6667, 1.0, 0.5344], ["C", 0.8333, 0.3333, 0.5344], ["C", 0.0, 0.6667, 0.5344], ["C", 0.0, 0.1667, 0.5344], ["Si", 0.1667, 0.5, 0.4927], ["Si", 0.3333, 0.8333, 0.4927], ["Si", 0.1667, 1.0, 0.4927], ["Si", 0.3333, 0.3333, 0.4927], ["Si", 0.5, 0.6667, 0.4927], ["Si", 0.5, 0.1667, 0.4927], ["Si", 0.6667, 0.5, 0.4927], ["Si", 0.8333, 0.8333, 0.4927], ["Si", 0.6667, 1.0, 0.4927], ["Si", 0.8333, 0.3333, 0.4927], ["Si", 0.0, 0.6667, 0.4927], ["Si", 0.0, 0.1667, 0.4927], ["C", 0.1667, 0.6667, 0.4788], ["C", 0.3333, 0.0, 0.4788], ["C", 0.1667, 0.1667, 0.4788], ["C", 0.3333, 0.5, 0.4788], ["C", 0.5, 0.8333, 0.4788], ["C", 0.5, 0.3333, 0.4788], ["C", 0.6667, 0.6667, 0.4788], ["C", 0.8333, 0.0, 0.4788], ["C", 0.6667, 0.1667, 0.4788], ["C", 0.8333, 0.5, 0.4788], ["C", 0.0, 0.8333, 0.4788], ["C", 0.0, 0.3333, 0.4788], ["Si", 0.1667, 0.6667, 0.4372], ["Si", 0.3333, 0.0, 0.4372], ["Si", 0.1667, 0.1667, 0.4372], ["Si", 0.3333, 0.5, 0.4372], ["Si", 0.5, 0.8333, 0.4372], ["Si", 0.5, 0.3333, 0.4372], ["Si", 0.6667, 0.6667, 0.4372], ["Si", 0.8333, 0.0, 0.4372], ["Si", 0.6667, 0.1667, 0.4372], ["Si", 0.8333, 0.5, 0.4372], ["Si", 0.0, 0.8333, 0.4372], ["Si", 0.0, 0.3333, 0.4372], ["C", 1.0, 0.5, 0.4235], ["C", 0.1667, 0.8333, 0.4235], ["C", 0.0, 0.0, 0.4235], ["C", 0.1667, 0.3333, 0.4235], ["C", 0.3333, 0.6667, 0.4235], ["C", 0.3333, 0.1667, 0.4235], ["C", 0.5, 0.5, 0.4235], ["C", 0.6667, 0.8333, 0.4235], ["C", 0.5, 1.0, 0.4235], ["C", 0.6667, 0.3333, 0.4235], ["C", 0.8333, 0.6667, 0.4235], ["C", 0.8333, 0.1667, 0.4235], ["Si", 1.0, 0.5, 0.3818], ["Si", 0.1667, 0.8333, 0.3818], ["Si", 0.0, 0.0, 0.3818], ["Si", 0.1667, 0.3333, 0.3818], ["Si", 0.3333, 0.6667, 0.3818], ["Si", 0.3333, 0.1667, 0.3818], ["Si", 0.5, 0.5, 0.3818], ["Si", 0.6667, 0.8333, 0.3818], ["Si", 0.5, 1.0, 0.3818], ["Si", 0.6667, 0.3333, 0.3818], ["Si", 0.8333, 0.6667, 0.3818], ["Si", 0.8333, 0.1667, 0.3818], ["C", 0.1667, 0.6667, 0.3679], ["C", 0.3333, 0.0, 0.3679], ["C", 0.1667, 0.1667, 0.3679], ["C", 0.3333, 0.5, 0.3679], ["C", 0.5, 0.8333, 0.3679], ["C", 0.5, 0.3333, 0.3679], ["C", 0.6667, 0.6667, 0.3679], ["C", 0.8333, 0.0, 0.3679], ["C", 0.6667, 0.1667, 0.3679], ["C", 0.8333, 0.5, 0.3679], ["C", 0.0, 0.8333, 0.3679], ["C", 0.0, 0.3333, 0.3679], ["H", 0.1667, 0.6667, 0.3443], ["H", 0.3333, 0.0, 0.3443], ["H", 0.1667, 0.1667, 0.3443], ["H", 0.3333, 0.5, 0.3443], ["H", 0.5, 0.8333, 0.3443], ["H", 0.5, 0.3333, 0.3443], ["H", 0.6667, 0.6667, 0.3443], ["H", 0.8333, 0.0, 0.3443], ["H", 0.6667, 0.1667, 0.3443], ["H", 0.8333, 0.5, 0.3443], ["H", 0.0, 0.8333, 0.3443], ["H", 0.0, 0.3333, 0.3443], ["Si", 0.0009, 0.5028, 0.9994], ["Si", 0.1673, 0.8345, 0.0009], ["Si", 0.9993, 0.0004, 0.0002], ["Si", 0.161, 0.3362, 0.9974], ["Si", 0.3364, 0.6698, 0.0005], ["Si", 0.3335, 0.1665, 0.0009], ["Si", 0.496, 0.4941, 0.0015], ["Si", 0.6649, 0.8317, 0.9992], ["Si", 0.499, 0.9998, 0.0016], ["Si", 0.6619, 0.3317, 0.9995], ["Si", 0.8288, 0.6676, 0.999], ["Si", 0.8313, 0.165, 0.9998], ["C", 0.1674, 0.6676, 0.0138], ["C", 0.3324, 0.0012, 0.0147], ["C", 0.166, 0.1696, 0.0123], ["C", 0.3298, 0.4984, 0.0131], ["C", 0.5014, 0.8339, 0.0146], ["C", 0.4982, 0.3301, 0.0154], ["C", 0.6623, 0.6646, 0.0138], ["C", 0.8328, 0.9989, 0.0136], ["C", 0.6673, 0.1686, 0.0138], ["C", 0.8318, 0.5005, 0.012], ["C", 0.9981, 0.8334, 0.0135], ["C", 0.997, 0.334, 0.0134], ["Si", 0.1668, 0.6667, 0.0555], ["Si", 0.3332, 0.0005, 0.0559], ["Si", 0.1666, 0.1677, 0.055], ["Si", 0.3323, 0.4994, 0.0552], ["Si", 0.5004, 0.8332, 0.0557], ["Si", 0.4997, 0.3324, 0.0562], ["Si", 0.666, 0.6666, 0.0553], ["Si", 0.8332, 0.9996, 0.0553], ["Si", 0.6672, 0.1675, 0.0554], ["Si", 0.833, 0.4999, 0.0548], ["Si", 0.9993, 0.8333, 0.0553], ["Si", 0.9996, 0.3335, 0.0551], ["C", 0.1667, 0.5, 0.0692], ["C", 0.3333, 0.8333, 0.0692], ["C", 0.1667, 1.0, 0.0692], ["C", 0.3333, 0.3333, 0.0692], ["C", 0.5, 0.6667, 0.0692], ["C", 0.5, 0.1667, 0.0692], ["C", 0.6667, 0.5, 0.0692], ["C", 0.8333, 0.8333, 0.0692], ["C", 0.6667, 1.0, 0.0692], ["C", 0.8333, 0.3333, 0.0692], ["C", 0.0, 0.6667, 0.0692], ["C", 0.0, 0.1667, 0.0692], ["Si", 0.1667, 0.5, 0.1109], ["Si", 0.3333, 0.8333, 0.1109], ["Si", 0.1667, 1.0, 0.1109], ["Si", 0.3333, 0.3333, 0.1109], ["Si", 0.5, 0.6667, 0.1109], ["Si", 0.5, 0.1667, 0.1109], ["Si", 0.6667, 0.5, 0.1109], ["Si", 0.8333, 0.8333, 0.1109], ["Si", 0.6667, 1.0, 0.1109], ["Si", 0.8333, 0.3333, 0.1109], ["Si", 0.0, 0.6667, 0.1109], ["Si", 0.0, 0.1667, 0.1109], ["C", 0.1667, 0.6667, 0.1248], ["C", 0.3333, 0.0, 0.1248], ["C", 0.1667, 0.1667, 0.1248], ["C", 0.3333, 0.5, 0.1248], ["C", 0.5, 0.8333, 0.1248], ["C", 0.5, 0.3333, 0.1248], ["C", 0.6667, 0.6667, 0.1248], ["C", 0.8333, 0.0, 0.1248], ["C", 0.6667, 0.1667, 0.1248], ["C", 0.8333, 0.5, 0.1248], ["C", 0.0, 0.8333, 0.1248], ["C", 0.0, 0.3333, 0.1248], ["Si", 0.1667, 0.6667, 0.1664], ["Si", 0.3333, 0.0, 0.1664], ["Si", 0.1667, 0.1667, 0.1664], ["Si", 0.3333, 0.5, 0.1664], ["Si", 0.5, 0.8333, 0.1664], ["Si", 0.5, 0.3333, 0.1664], ["Si", 0.6667, 0.6667, 0.1664], ["Si", 0.8333, 0.0, 0.1664], ["Si", 0.6667, 0.1667, 0.1664], ["Si", 0.8333, 0.5, 0.1664], ["Si", 0.0, 0.8333, 0.1664], ["Si", 0.0, 0.3333, 0.1664], ["C", 1.0, 0.5, 0.1801], ["C", 0.1667, 0.8333, 0.1801], ["C", 0.0, 0.0, 0.1801], ["C", 0.1667, 0.3333, 0.1801], ["C", 0.3333, 0.6667, 0.1801], ["C", 0.3333, 0.1667, 0.1801], ["C", 0.5, 0.5, 0.1801], ["C", 0.6667, 0.8333, 0.1801], ["C", 0.5, 1.0, 0.1801], ["C", 0.6667, 0.3333, 0.1801], ["C", 0.8333, 0.6667, 0.1801], ["C", 0.8333, 0.1667, 0.1801], ["Si", 1.0, 0.5, 0.2218], ["Si", 0.1667, 0.8333, 0.2218], ["Si", 0.0, 0.0, 0.2218], ["Si", 0.1667, 0.3333, 0.2218], ["Si", 0.3333, 0.6667, 0.2218], ["Si", 0.3333, 0.1667, 0.2218], ["Si", 0.5, 0.5, 0.2218], ["Si", 0.6667, 0.8333, 0.2218], ["Si", 0.5, 1.0, 0.2218], ["Si", 0.6667, 0.3333, 0.2218], ["Si", 0.8333, 0.6667, 0.2218], ["Si", 0.8333, 0.1667, 0.2218], ["C", 0.1667, 0.6667, 0.2357], ["C", 0.3333, 0.0, 0.2357], ["C", 0.1667, 0.1667, 0.2357], ["C", 0.3333, 0.5, 0.2357], ["C", 0.5, 0.8333, 0.2357], ["C", 0.5, 0.3333, 0.2357], ["C", 0.6667, 0.6667, 0.2357], ["C", 0.8333, 0.0, 0.2357], ["C", 0.6667, 0.1667, 0.2357], ["C", 0.8333, 0.5, 0.2357], ["C", 0.0, 0.8333, 0.2357], ["C", 0.0, 0.3333, 0.2357], ["H", 0.1667, 0.6667, 0.2593], ["H", 0.3333, 0.0, 0.2593], ["H", 0.1667, 0.1667, 0.2593], ["H", 0.3333, 0.5, 0.2593], ["H", 0.5, 0.8333, 0.2593], ["H", 0.5, 0.3333, 0.2593], ["H", 0.6667, 0.6667, 0.2593], ["H", 0.8333, 0.0, 0.2593], ["H", 0.6667, 0.1667, 0.2593], ["H", 0.8333, 0.5, 0.2593], ["H", 0.0, 0.8333, 0.2593], ["H", 0.0, 0.3333, 0.2593], ["N", 0.1873, 0.8611, 0.6421], ["Si", 0.5206, 0.5804, 0.6769], ["N", 0.3294, 0.2103, 0.7746], ["O", 0.0095, 0.0092, 0.9627], ["O", 0.0549, 0.0608, 0.7459], ["O", 0.4482, 0.7386, 0.8014], ["O", 0.1862, 0.6682, 0.7835], ["O", 0.9776, 0.6755, 0.74], ["N", 0.1106, 0.3617, 0.8436], ["O", 0.5018, 0.9994, 0.9665], ["O", 0.79, 0.3874, 0.7545], ["N", 0.4716, 0.8346, 0.9129], ["N", 0.8767, 0.5325, 0.8063], ["Hf", 0.161, 0.9709, 0.9351], ["O", 0.5068, 0.5347, 0.8018], ["Si", 0.584, 0.2645, 0.8927], ["O", 0.8127, 0.9814, 0.9176], ["O", 0.8566, 0.1549, 0.6399], ["Hf", 0.6373, 0.7261, 0.7755], ["O", 0.6945, 0.96, 0.7976], ["N", 0.5947, 0.1277, 0.9085], ["Si", 0.0947, 0.4531, 0.9407], ["O", 0.9197, 0.7258, 0.8486], ["O", 0.5088, 0.994, 0.6398], ["Si", 0.1524, 0.0825, 0.7765], ["Si", 0.1885, 0.315, 0.8153], ["Hf", 0.3524, 0.8871, 0.6688], ["O", 0.6929, 0.6385, 0.8981], ["O", 0.8507, 0.6585, 0.6382], ["N", 0.4836, 0.3428, 0.9106], ["O", 0.2628, 0.7588, 0.8632], ["Hf", 0.9718, 0.9261, 0.8264], ["Hf", 0.2836, 0.1689, 0.8743], ["O", 0.9607, 0.2278, 0.7363], ["Hf", 0.2285, 0.5549, 0.8699], ["O", 0.7565, 0.0349, 0.6897], ["O", 0.8462, 0.2488, 0.7951], ["Si", 0.043, 0.6995, 0.7061], ["O", 0.7471, 0.4088, 0.8955], ["Hf", 0.1543, 0.0124, 0.665], ["N", 0.1344, 0.3375, 0.9596], ["Si", 0.5349, 0.9116, 0.8126], ["O", 0.8176, 0.6765, 0.9638], ["Hf", 0.0811, 0.7769, 0.8783], ["O", 0.4444, 0.9873, 0.8021], ["O", 0.2459, 0.3189, 0.7234], ["Si", 0.8857, 0.3909, 0.8893], ["Hf", 0.452, 0.9567, 0.8804], ["N", 0.8058, 0.7482, 0.8016], ["Si", 0.9025, 0.1604, 0.674], ["O", 0.2737, 0.9696, 0.8997], ["Si", 0.5206, 0.5283, 0.8983], ["O", 0.3428, 0.6733, 0.9648], ["O", 0.0167, 0.5132, 0.9629], ["Si", 0.6643, 0.8831, 0.7076], ["O", 0.1757, 0.8497, 0.9655], ["O", 0.6318, 0.3248, 0.9632], ["O", 0.0154, 0.5467, 0.878], ["O", 0.5383, 0.4622, 0.6974], ["Hf", 0.155, 0.5002, 0.6667], ["O", 0.0846, 0.8617, 0.6977], ["O", 0.6437, 0.5033, 0.8424], ["O", 0.3626, 0.5705, 0.6894], ["Si", 0.4776, 0.4716, 0.8355], ["Hf", 0.4272, 0.1614, 0.8107], ["N", 0.3875, 0.633, 0.7481], ["Hf", 0.9909, 0.1545, 0.9337], ["O", 0.1459, 0.9812, 0.8544], ["O", 0.3639, 0.0628, 0.6853], ["N", 0.7251, 0.8949, 0.7427], ["O", 0.6444, 0.7434, 0.688], ["O", 0.6687, 0.8353, 0.9632], ["Hf", 0.0306, 0.7125, 0.7812], ["N", 0.5106, 0.5133, 0.644], ["O", 0.4865, 0.4593, 0.9663], ["Si", 0.4902, 0.3276, 0.9493], ["O", 0.4745, 0.5928, 0.9256], ["Hf", 0.904, 0.1947, 0.8359], ["O", 0.6213, 0.2839, 0.7043], ["N", 0.324, 0.1853, 0.6417], ["N", 0.2178, 0.559, 0.915], ["O", 0.9588, 0.3371, 0.9166], ["Si", 0.3521, 0.6814, 0.7152], ["Hf", 0.6352, 0.0032, 0.9361], ["Si", 0.3027, 0.6157, 0.7809], ["O", 0.9805, 0.3293, 0.6834], ["N", 0.243, 0.4368, 0.7874], ["Hf", 0.8629, 0.0844, 0.7671], ["O", 0.1689, 0.3649, 0.6392], ["Hf", 0.724, 0.4676, 0.7228], ["O", 0.3454, 0.1759, 0.9629], ["Si", 0.794, 0.6104, 0.8247], ["O", 0.8919, 0.0193, 0.8513], ["N", 0.8889, 0.5608, 0.6901], ["Si", 0.0811, 0.1939, 0.7224], ["Si", 0.3832, 0.6756, 0.9301], ["O", 0.6225, 0.2928, 0.8014], ["O", 0.0326, 0.1245, 0.6888], ["N", 0.1185, 0.9268, 0.7925], ["Si", 0.7875, 0.367, 0.7893], ["O", 0.6137, 0.5517, 0.751], ["N", 0.4731, 0.1767, 0.8619], ["Si", 0.8472, 0.5187, 0.6544], ["O", 0.8255, 0.2611, 0.866], ["O", 0.1509, 0.1445, 0.9109], ["Hf", 0.7936, 0.7796, 0.9296], ["O", 0.5651, 0.9379, 0.8472], ["O", 0.9943, 0.5136, 0.6389], ["Hf", 0.386, 0.4137, 0.7572], ["O", 0.8266, 0.1491, 0.9636], ["N", 0.3276, 0.2906, 0.8326], ["O", 0.4876, 0.8463, 0.7053], ["N", 0.0492, 0.1392, 0.8003], ["N", 0.6933, 0.3635, 0.643], ["O", 0.9952, 0.9911, 0.6381], ["N", 0.9914, 0.8163, 0.9134], ["Hf", 0.5051, 0.2885, 0.6695], ["N", 0.1996, 0.6792, 0.7007], ["O", 0.3139, 0.6769, 0.6404], ["N", 0.4239, 0.5264, 0.8672]]}, "structure_after_r2scan": {"lattice_angstrom": [[9.228, 5.328, 0.0], [-9.228, 5.328, 0.0], [0.0, 0.0, 45.401]], "sites_fractional": [["Si", 0.0004, 0.5023, 0.6015], ["Si", 0.1711, 0.8388, 0.6044], ["Si", 0.0022, 0.999, 0.603], ["Si", 0.1697, 0.337, 0.6033], ["Si", 0.3295, 0.6651, 0.6045], ["Si", 0.3347, 0.1734, 0.6058], ["Si", 0.502, 0.5089, 0.6061], ["Si", 0.667, 0.8313, 0.5969], ["Si", 0.5021, 0.0038, 0.6044], ["Si", 0.6694, 0.3379, 0.605], ["Si", 0.8393, 0.6683, 0.6025], ["Si", 0.8368, 0.1657, 0.6046], ["C", 0.1674, 0.6691, 0.5896], ["C", 0.3375, 0.0053, 0.5901], ["C", 0.1666, 0.169, 0.5899], ["C", 0.3346, 0.5032, 0.5898], ["C", 0.4991, 0.8331, 0.5909], ["C", 0.5027, 0.3391, 0.5913], ["C", 0.6717, 0.6679, 0.5893], ["C", 0.8341, 0.9999, 0.5896], ["C", 0.6703, 0.1688, 0.5915], ["C", 0.8342, 0.5002, 0.5887], ["C", 0.0032, 0.8346, 0.5892], ["C", 1.0, 0.3337, 0.5901], ["Si", 0.1666, 0.667, 0.5482], ["Si", 0.3341, 0.0017, 0.5488], ["Si", 0.1675, 0.1672, 0.5486], ["Si", 0.3332, 0.5, 0.5485], ["Si", 0.4989, 0.8328, 0.5479], ["Si", 0.5, 0.3341, 0.5493], ["Si", 0.6676, 0.6662, 0.5475], ["Si", 0.8338, 0.0001, 0.5475], ["Si", 0.667, 0.1676, 0.549], ["Si", 0.8332, 0.4996, 0.5478], ["Si", 0.0013, 0.8335, 0.5481], ["Si", 0.9996, 0.3332, 0.5483], ["C", 0.1667, 0.5, 0.5344], ["C", 0.3333, 0.8333, 0.5344], ["C", 0.1667, 1.0, 0.5344], ["C", 0.3333, 0.3333, 0.5344], ["C", 0.5, 0.6667, 0.5344], ["C", 0.5, 0.1667, 0.5344], ["C", 0.6667, 0.5, 0.5344], ["C", 0.8333, 0.8333, 0.5344], ["C", 0.6667, 1.0, 0.5344], ["C", 0.8333, 0.3333, 0.5344], ["C", 0.0, 0.6667, 0.5344], ["C", 0.0, 0.1667, 0.5344], ["Si", 0.1667, 0.5, 0.4927], ["Si", 0.3333, 0.8333, 0.4927], ["Si", 0.1667, 1.0, 0.4927], ["Si", 0.3333, 0.3333, 0.4927], ["Si", 0.5, 0.6667, 0.4927], ["Si", 0.5, 0.1667, 0.4927], ["Si", 0.6667, 0.5, 0.4927], ["Si", 0.8333, 0.8333, 0.4927], ["Si", 0.6667, 1.0, 0.4927], ["Si", 0.8333, 0.3333, 0.4927], ["Si", 0.0, 0.6667, 0.4927], ["Si", 0.0, 0.1667, 0.4927], ["C", 0.1667, 0.6667, 0.4788], ["C", 0.3333, 0.0, 0.4788], ["C", 0.1667, 0.1667, 0.4788], ["C", 0.3333, 0.5, 0.4788], ["C", 0.5, 0.8333, 0.4788], ["C", 0.5, 0.3333, 0.4788], ["C", 0.6667, 0.6667, 0.4788], ["C", 0.8333, 0.0, 0.4788], ["C", 0.6667, 0.1667, 0.4788], ["C", 0.8333, 0.5, 0.4788], ["C", 0.0, 0.8333, 0.4788], ["C", 0.0, 0.3333, 0.4788], ["Si", 0.1667, 0.6667, 0.4372], ["Si", 0.3333, 0.0, 0.4372], ["Si", 0.1667, 0.1667, 0.4372], ["Si", 0.3333, 0.5, 0.4372], ["Si", 0.5, 0.8333, 0.4372], ["Si", 0.5, 0.3333, 0.4372], ["Si", 0.6667, 0.6667, 0.4372], ["Si", 0.8333, 0.0, 0.4372], ["Si", 0.6667, 0.1667, 0.4372], ["Si", 0.8333, 0.5, 0.4372], ["Si", 0.0, 0.8333, 0.4372], ["Si", 0.0, 0.3333, 0.4372], ["C", 1.0, 0.5, 0.4235], ["C", 0.1667, 0.8333, 0.4235], ["C", 0.0, 0.0, 0.4235], ["C", 0.1667, 0.3333, 0.4235], ["C", 0.3333, 0.6667, 0.4235], ["C", 0.3333, 0.1667, 0.4235], ["C", 0.5, 0.5, 0.4235], ["C", 0.6667, 0.8333, 0.4235], ["C", 0.5, 1.0, 0.4235], ["C", 0.6667, 0.3333, 0.4235], ["C", 0.8333, 0.6667, 0.4235], ["C", 0.8333, 0.1667, 0.4235], ["Si", 1.0, 0.5, 0.3818], ["Si", 0.1667, 0.8333, 0.3818], ["Si", 0.0, 0.0, 0.3818], ["Si", 0.1667, 0.3333, 0.3818], ["Si", 0.3333, 0.6667, 0.3818], ["Si", 0.3333, 0.1667, 0.3818], ["Si", 0.5, 0.5, 0.3818], ["Si", 0.6667, 0.8333, 0.3818], ["Si", 0.5, 1.0, 0.3818], ["Si", 0.6667, 0.3333, 0.3818], ["Si", 0.8333, 0.6667, 0.3818], ["Si", 0.8333, 0.1667, 0.3818], ["C", 0.1667, 0.6667, 0.3679], ["C", 0.3333, 0.0, 0.3679], ["C", 0.1667, 0.1667, 0.3679], ["C", 0.3333, 0.5, 0.3679], ["C", 0.5, 0.8333, 0.3679], ["C", 0.5, 0.3333, 0.3679], ["C", 0.6667, 0.6667, 0.3679], ["C", 0.8333, 0.0, 0.3679], ["C", 0.6667, 0.1667, 0.3679], ["C", 0.8333, 0.5, 0.3679], ["C", 0.0, 0.8333, 0.3679], ["C", 0.0, 0.3333, 0.3679], ["H", 0.1667, 0.6667, 0.3443], ["H", 0.3333, 0.0, 0.3443], ["H", 0.1667, 0.1667, 0.3443], ["H", 0.3333, 0.5, 0.3443], ["H", 0.5, 0.8333, 0.3443], ["H", 0.5, 0.3333, 0.3443], ["H", 0.6667, 0.6667, 0.3443], ["H", 0.8333, 0.0, 0.3443], ["H", 0.6667, 0.1667, 0.3443], ["H", 0.8333, 0.5, 0.3443], ["H", 0.0, 0.8333, 0.3443], ["H", 0.0, 0.3333, 0.3443], ["Si", 0.9985, 0.4998, 0.9997], ["Si", 0.1663, 0.8315, 0.0011], ["Si", 0.9987, 0.9976, 0.0004], ["Si", 0.1598, 0.3343, 0.9973], ["Si", 0.3348, 0.667, 0.0005], ["Si", 0.3325, 0.1643, 0.0011], ["Si", 0.4966, 0.4925, 0.0013], ["Si", 0.6636, 0.8282, 0.9994], ["Si", 0.498, 0.997, 0.0015], ["Si", 0.661, 0.3289, 0.9996], ["Si", 0.8283, 0.6652, 0.9993], ["Si", 0.8297, 0.1619, 0.9999], ["C", 0.166, 0.6647, 0.0138], ["C", 0.3316, 0.9988, 0.0146], ["C", 0.1652, 0.1677, 0.0122], ["C", 0.3301, 0.4967, 0.0129], ["C", 0.4999, 0.8313, 0.0145], ["C", 0.4973, 0.3282, 0.0154], ["C", 0.6621, 0.6623, 0.0139], ["C", 0.8319, 0.9963, 0.0136], ["C", 0.666, 0.166, 0.0138], ["C", 0.8303, 0.4981, 0.0122], ["C", 0.9977, 0.831, 0.0136], ["C", 0.9955, 0.3315, 0.0134], ["Si", 0.1666, 0.6662, 0.0554], ["Si", 0.3332, 0.0001, 0.0558], ["Si", 0.1664, 0.1675, 0.0549], ["Si", 0.3322, 0.499, 0.055], ["Si", 0.5002, 0.8326, 0.0556], ["Si", 0.4996, 0.332, 0.0561], ["Si", 0.6657, 0.6661, 0.0553], ["Si", 0.833, 0.9991, 0.0553], ["Si", 0.6671, 0.1672, 0.0554], ["Si", 0.8326, 0.4993, 0.0548], ["Si", 0.9992, 0.8328, 0.0553], ["Si", 0.9992, 0.333, 0.0551], ["C", 0.1667, 0.5, 0.0692], ["C", 0.3333, 0.8333, 0.0692], ["C", 0.1667, 1.0, 0.0692], ["C", 0.3333, 0.3333, 0.0692], ["C", 0.5, 0.6667, 0.0692], ["C", 0.5, 0.1667, 0.0692], ["C", 0.6667, 0.5, 0.0692], ["C", 0.8333, 0.8333, 0.0692], ["C", 0.6667, 1.0, 0.0692], ["C", 0.8333, 0.3333, 0.0692], ["C", 0.0, 0.6667, 0.0692], ["C", 0.0, 0.1667, 0.0692], ["Si", 0.1667, 0.5, 0.1109], ["Si", 0.3333, 0.8333, 0.1109], ["Si", 0.1667, 1.0, 0.1109], ["Si", 0.3333, 0.3333, 0.1109], ["Si", 0.5, 0.6667, 0.1109], ["Si", 0.5, 0.1667, 0.1109], ["Si", 0.6667, 0.5, 0.1109], ["Si", 0.8333, 0.8333, 0.1109], ["Si", 0.6667, 1.0, 0.1109], ["Si", 0.8333, 0.3333, 0.1109], ["Si", 0.0, 0.6667, 0.1109], ["Si", 0.0, 0.1667, 0.1109], ["C", 0.1667, 0.6667, 0.1248], ["C", 0.3333, 0.0, 0.1248], ["C", 0.1667, 0.1667, 0.1248], ["C", 0.3333, 0.5, 0.1248], ["C", 0.5, 0.8333, 0.1248], ["C", 0.5, 0.3333, 0.1248], ["C", 0.6667, 0.6667, 0.1248], ["C", 0.8333, 0.0, 0.1248], ["C", 0.6667, 0.1667, 0.1248], ["C", 0.8333, 0.5, 0.1248], ["C", 0.0, 0.8333, 0.1248], ["C", 0.0, 0.3333, 0.1248], ["Si", 0.1667, 0.6667, 0.1664], ["Si", 0.3333, 0.0, 0.1664], ["Si", 0.1667, 0.1667, 0.1664], ["Si", 0.3333, 0.5, 0.1664], ["Si", 0.5, 0.8333, 0.1664], ["Si", 0.5, 0.3333, 0.1664], ["Si", 0.6667, 0.6667, 0.1664], ["Si", 0.8333, 0.0, 0.1664], ["Si", 0.6667, 0.1667, 0.1664], ["Si", 0.8333, 0.5, 0.1664], ["Si", 0.0, 0.8333, 0.1664], ["Si", 0.0, 0.3333, 0.1664], ["C", 1.0, 0.5, 0.1801], ["C", 0.1667, 0.8333, 0.1801], ["C", 0.0, 0.0, 0.1801], ["C", 0.1667, 0.3333, 0.1801], ["C", 0.3333, 0.6667, 0.1801], ["C", 0.3333, 0.1667, 0.1801], ["C", 0.5, 0.5, 0.1801], ["C", 0.6667, 0.8333, 0.1801], ["C", 0.5, 1.0, 0.1801], ["C", 0.6667, 0.3333, 0.1801], ["C", 0.8333, 0.6667, 0.1801], ["C", 0.8333, 0.1667, 0.1801], ["Si", 1.0, 0.5, 0.2218], ["Si", 0.1667, 0.8333, 0.2218], ["Si", 0.0, 0.0, 0.2218], ["Si", 0.1667, 0.3333, 0.2218], ["Si", 0.3333, 0.6667, 0.2218], ["Si", 0.3333, 0.1667, 0.2218], ["Si", 0.5, 0.5, 0.2218], ["Si", 0.6667, 0.8333, 0.2218], ["Si", 0.5, 1.0, 0.2218], ["Si", 0.6667, 0.3333, 0.2218], ["Si", 0.8333, 0.6667, 0.2218], ["Si", 0.8333, 0.1667, 0.2218], ["C", 0.1667, 0.6667, 0.2357], ["C", 0.3333, 0.0, 0.2357], ["C", 0.1667, 0.1667, 0.2357], ["C", 0.3333, 0.5, 0.2357], ["C", 0.5, 0.8333, 0.2357], ["C", 0.5, 0.3333, 0.2357], ["C", 0.6667, 0.6667, 0.2357], ["C", 0.8333, 0.0, 0.2357], ["C", 0.6667, 0.1667, 0.2357], ["C", 0.8333, 0.5, 0.2357], ["C", 0.0, 0.8333, 0.2357], ["C", 0.0, 0.3333, 0.2357], ["H", 0.1667, 0.6667, 0.2593], ["H", 0.3333, 0.0, 0.2593], ["H", 0.1667, 0.1667, 0.2593], ["H", 0.3333, 0.5, 0.2593], ["H", 0.5, 0.8333, 0.2593], ["H", 0.5, 0.3333, 0.2593], ["H", 0.6667, 0.6667, 0.2593], ["H", 0.8333, 0.0, 0.2593], ["H", 0.6667, 0.1667, 0.2593], ["H", 0.8333, 0.5, 0.2593], ["H", 0.0, 0.8333, 0.2593], ["H", 0.0, 0.3333, 0.2593], ["N", 0.1831, 0.8528, 0.6418], ["Si", 0.5168, 0.567, 0.6762], ["N", 0.3176, 0.1925, 0.7752], ["O", 0.009, 0.0046, 0.9628], ["O", 0.0437, 0.0453, 0.7467], ["O", 0.439, 0.7215, 0.8022], ["O", 0.1757, 0.6532, 0.7848], ["O", 0.9756, 0.6659, 0.7403], ["N", 0.0979, 0.3412, 0.8449], ["O", 0.5009, 0.9945, 0.9664], ["O", 0.7912, 0.3867, 0.7556], ["N", 0.4712, 0.8234, 0.913], ["N", 0.8683, 0.512, 0.8087], ["Hf", 0.1577, 0.9627, 0.9353], ["O", 0.4966, 0.5155, 0.8016], ["Si", 0.5754, 0.2516, 0.8925], ["O", 0.8119, 0.9767, 0.9178], ["O", 0.8503, 0.1449, 0.6401], ["Hf", 0.6278, 0.7079, 0.7759], ["O", 0.6875, 0.9399, 0.7987], ["N", 0.5882, 0.1161, 0.9085], ["Si", 0.0851, 0.4465, 0.9409], ["O", 0.9086, 0.709, 0.8497], ["O", 0.5039, 0.9941, 0.6405], ["Si", 0.1407, 0.0646, 0.7773], ["Si", 0.1764, 0.2976, 0.8164], ["Hf", 0.3434, 0.8645, 0.6676], ["O", 0.6769, 0.6302, 0.9], ["O", 0.8479, 0.6516, 0.6382], ["N", 0.4778, 0.3313, 0.9108], ["O", 0.2561, 0.7456, 0.8633], ["Hf", 0.9586, 0.9069, 0.8272], ["Hf", 0.2732, 0.1546, 0.8742], ["O", 0.9486, 0.2107, 0.7367], ["Hf", 0.2161, 0.541, 0.8702], ["O", 0.7504, 0.0132, 0.6892], ["O", 0.8315, 0.2295, 0.7954], ["Si", 0.0379, 0.6864, 0.7063], ["O", 0.7387, 0.3965, 0.8946], ["Hf", 0.1528, 0.0025, 0.6654], ["N", 0.1304, 0.3341, 0.9594], ["Si", 0.5275, 0.8942, 0.8132], ["O", 0.8177, 0.6729, 0.9639], ["Hf", 0.0736, 0.7641, 0.8787], ["O", 0.4413, 0.9735, 0.8021], ["O", 0.2354, 0.3031, 0.725], ["Si", 0.8764, 0.3767, 0.889], ["Hf", 0.444, 0.942, 0.881], ["N", 0.7958, 0.7254, 0.802], ["Si", 0.8961, 0.1441, 0.6741], ["O", 0.2655, 0.9533, 0.8998], ["Si", 0.5064, 0.5132, 0.8986], ["O", 0.3383, 0.6685, 0.9648], ["O", 0.0079, 0.5061, 0.9632], ["Si", 0.6584, 0.864, 0.7083], ["O", 0.1728, 0.8435, 0.9656], ["O", 0.6309, 0.3189, 0.9633], ["O", 0.0056, 0.5308, 0.8767], ["O", 0.5358, 0.4374, 0.692], ["Hf", 0.1477, 0.4854, 0.6666], ["O", 0.0786, 0.8474, 0.6973], ["O", 0.6318, 0.4863, 0.8431], ["O", 0.3572, 0.5529, 0.6901], ["Si", 0.4662, 0.4543, 0.8356], ["Hf", 0.4179, 0.1439, 0.8109], ["N", 0.3762, 0.6167, 0.749], ["Hf", 0.9889, 0.1475, 0.9343], ["O", 0.1345, 0.9657, 0.8548], ["O", 0.3567, 0.0377, 0.6866], ["N", 0.716, 0.8791, 0.7437], ["O", 0.641, 0.7198, 0.6916], ["O", 0.6653, 0.8271, 0.9633], ["Hf", 0.0167, 0.6933, 0.7821], ["N", 0.5149, 0.5553, 0.6408], ["O", 0.4932, 0.459, 0.966], ["Si", 0.4898, 0.3225, 0.9495], ["O", 0.4418, 0.5626, 0.9251], ["Hf", 0.8901, 0.1742, 0.8364], ["O", 0.6204, 0.2634, 0.7077], ["N", 0.3289, 0.1787, 0.643], ["N", 0.2032, 0.5581, 0.9151], ["O", 0.951, 0.3281, 0.9167], ["Si", 0.3456, 0.6642, 0.7155], ["Hf", 0.6325, 0.9957, 0.9362], ["Si", 0.291, 0.5993, 0.7819], ["O", 0.9755, 0.3138, 0.6836], ["N", 0.2315, 0.421, 0.7889], ["Hf", 0.8517, 0.0683, 0.7676], ["O", 0.1678, 0.3573, 0.639], ["Hf", 0.7173, 0.4543, 0.723], ["O", 0.3439, 0.1726, 0.963], ["Si", 0.7845, 0.591, 0.8259], ["O", 0.8792, 0.0003, 0.8519], ["N", 0.8829, 0.5483, 0.6904], ["Si", 0.0707, 0.1782, 0.7232], ["Si", 0.3724, 0.6651, 0.93], ["O", 0.6102, 0.2777, 0.8002], ["O", 0.0259, 0.1097, 0.6894], ["N", 0.1058, 0.908, 0.793], ["Si", 0.7788, 0.3524, 0.79], ["O", 0.5996, 0.533, 0.7498], ["N", 0.4643, 0.1626, 0.8618], ["Si", 0.8431, 0.5116, 0.6544], ["O", 0.8158, 0.2449, 0.8661], ["O", 0.1465, 0.1352, 0.9108], ["Hf", 0.79, 0.7737, 0.9301], ["O", 0.5569, 0.9222, 0.8478], ["O", 0.9909, 0.5055, 0.6392], ["Hf", 0.375, 0.3959, 0.7588], ["O", 0.8235, 0.142, 0.9637], ["N", 0.3173, 0.2737, 0.8326], ["O", 0.4827, 0.8278, 0.7053], ["N", 0.0385, 0.1221, 0.8011], ["N", 0.6901, 0.356, 0.6432], ["O", 0.9983, 0.9888, 0.6384], ["N", 0.9861, 0.8083, 0.9135], ["Hf", 0.507, 0.2478, 0.6712], ["N", 0.1936, 0.6642, 0.7009], ["O", 0.3066, 0.6705, 0.6407], ["N", 0.4125, 0.51, 0.867]]}, "definitions": "The barrier for holes is the channel's valence edge less the insulator's, and that for electrons is the insulator's conduction edge less the channel's. By our own rule, the glass's valence edge passes over one filled level for every 20 anions, which in oxides usually puts it 0.2 to 0.7 eV under the highest, and with nitrogen can put it further. Its conduction edge passes over up to as many empty levels that are spread over fewer than ten atoms.", "run_times": ["r²SCAN and HSE06 on the channel's crystal (8 atoms): 8 s on 16 vCPUs (Intel Xeon).", "melt, quench and vibrations of the glass with PET-MAD, 6 runs (115 atoms): 854 to 1,051 s each on 4 vCPUs (Intel Xeon).", "r²SCAN relaxation of the glass in the DFT code, 6 runs (115 atoms): 236 to 653 s each on 16 vCPUs (AMD EPYC, Intel Xeon).", "levels of the glass in the DFT code, once with HSE06 and twice with dielectric-dependent PBE0, 6 runs (115 atoms): 371 to 862 s each on 16 vCPUs (AMD EPYC, Intel Xeon).", "melt and quench of the insulator on the channel with PET-MAD, 10 runs (288 atoms): 654 to 2,501 s each on 16 vCPUs (AMD EPYC, Intel Xeon).", "r²SCAN relaxation of the stack in the DFT code, 10 runs (384 atoms): 278 to 781 s each on 16 vCPUs (AMD EPYC, Intel Xeon)."]}